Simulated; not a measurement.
{"formula": "K3GeSe3", "space_group": "C2/m", "property": "spin–orbit splittings at the band edges", "method": {"name": "r²SCAN with spin–orbit coupling", "program": "dft", "known_error": "In our tests on 11 semiconductors with no atom heavier than tellurium, r²SCAN's split-off energies were typically 5% under the measured ones (in Carrier and Wei, arXiv:cond-mat/0403409), while its gaps are usually too narrow, and its spin splittings have had only one test against measurement (Sakano et al., arXiv:1205.3005)."}, "notes": ["The bands, and so the gap, were made self-consistent with spin–orbit coupling, with no atom moved.", "The crystal has an inversion, which with time reversal keeps every level twofold, so no band's spins are split.", "Coordinates of k are in the reciprocal axes of the conventional cell.", "The remaining notes are on the crystal's structure and ground state.", "The gap in r²SCAN+rVV10 is typically 20 to 30% too narrow, by our tests."], "caution": "The crystal's structure or ground state is in some doubt; see the notes after the results.", "structure": {"cell": {"a": 9.008, "b": 12.758, "c": 8.384, "beta": 116.49}, "sites": [["K", "4e", 0.25, 0.25, 0], ["K", "4h", 0, 0.1617, 0.5], ["K", "4i", 0.2887, 0, 0.3189], ["Ge", "4i", 0.3835, 0, 0.8483], ["Se", "4i", 0.1286, 0, 0.8673], ["Se", "8j", 0.0986, 0.3484, 0.3032]], "relaxed_in": "r²SCAN+rVV10", "starting_structure": "a calculated one from the Materials Project"}, "values": {"r²SCAN_gap_without_the_coupling_eV": 2.33, "r²SCAN_gap_with_the_coupling_eV": 2.31, "valence_top_at": "near k = (0.6, 0, 0.15)", "conduction_bottom_at": "near k = (0.33, 0, 0.33)", "valence_spin_splitting_meV": 0, "valence_spin_splitting_coefficient_α_eV_Å": 0, "conduction_spin_splitting_meV": 0, "conduction_spin_splitting_coefficient_α_eV_Å": 0}, "ground_state": {"method": "r²SCAN+rVV10", "program": "dft", "energy_above_hull_meV_per_atom": 0, "magnetic_order": "none"}, "notes_on_the_results": {"notes": ["Without the coupling, neither edge is a threefold level that lies clear of the other bands, so no split-off energy is given.", "The remaining notes are on the crystal's structure and ground state.", "Learned potentials relaxed some other structures of this formula and put them higher, and DFT didn't calculate them, so one may still be lower."]}, "run_times": {"this_property": ["r²SCAN single point, 2 runs (14 atoms): 16 s (3×3×3 k-mesh) and 23 s (84 k-points) on 4 vCPUs.", "r²SCAN single point with band energies, 3 runs (14 atoms, 3×3×3 k-mesh): from 11 s (bands at 63 k-points) to 14 s (bands at 76 k-points) on 16 vCPUs (AMD EPYC), summing to 37 s.", "r²SCAN+SOC single point with band energies (14 atoms, 3×3×3 k-mesh, with a search for the band edges over many further k-points): 23 s on 16 vCPUs (AMD EPYC).", "Together these used 19 vCPU-minutes."]}}